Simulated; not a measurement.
{"film": "amorphous In–Ga–Zn oxide (In:Ga:Zn = 1:3:6)", "defect": "an oxygen vacancy", "method": "Plane-wave PAW DFT in VASP 6.6.1, with the potentials In_d, Ga_d_GW, Zn, O and H, at 450 eV, in a periodic amorphous cell of about 72 metal atoms, made self-consistent at the one k-point (¼, ¼, ¼). Each run begins with a rough one in PBEsol, which in a charged cell gives a BRMIX warning, as it starts from neutral atoms. Every run is a single point at a structure that r²SCAN relaxed in our DFT code, in a cell that a learned potential had quenched. A defect's structure is a minimum from a search about one site. It needn't be the lowest there, nor its charge the stable one. The cell has one defect for about 100 O, and a uniform background cancels any charge. Its O are matched to the perfect film's by the least movement, which also names any vacant site, and a distance from the defect is from the nearest of that site and its H. The O K edge is the absorption of X-rays by one O's 1s electron, in the dipole approximation, as the mean of three polarisations. The cell is made self-consistent, without spin, with a whole 1s electron or half of one taken from that O and from the cell, in the meta-GGA r²SCAN or LAK. With that density held, the empty levels are found at four special k-points. A line's energy is its level, plus the cost in total energy of the whole hole in the same functional, plus one constant for each method, which puts crystalline ZnO's highest peak at 537.6 eV, the median of seven published spectra, which span 1.1 eV. Lines are Gaussians, 1 eV wide at half height, and there are no vibrations or excitations of a second electron. Everything is for 528 to 548 eV. The edge is where the cross-section first reaches 0.25 Mb, the mean energy is weighted by it, and a peak is a maximum that stands out by 3% of the highest. An initial-state shift is the depth of r²SCAN's 1s level with no hole, less the mean in the perfect cell. For that, the levels of the half of the atoms that lie furthest from the defect are aligned with the perfect cell's. The O is the hydroxyl's, or at a vacancy the one within 4 Å whose level the vacancy changes most, up or down. It's compared with the O at the same site of the perfect film. A film's spectrum would be the mean over all its O. In, Ga and Zn count as bonded to O within 2.65, 2.35 and 2.5 Å, and to H within 2.45, 2.2 and 2.25, and H to O within 1.3.", "film's_making": "The film is modelled by 8 cubic, periodic and stoichiometric cells of 154 atoms, with no surface and no hydrogen of their own. A learned potential cooled each from a melt, at 10 K/ps from 1,900 to 700 K, at no pressure. r²SCAN relaxed the cells to zero pressure, though a cube keeps a shear stress of about 1 GPa, and aged them: it put a vacancy (neutral, and +2) or a proton at each O, or a hydride beside each metal atom, relaxed, undid that and relaxed again, and kept any form that was over 0.04 eV lower with no O–O or metal–metal bond. A wider search can still find lower ones. A sputtered or ALD film isn't made so, and its structure may differ.", "known_errors": "At three sites in r²SCAN with a whole hole, a 3×3×3 mesh in place of the four k-points changed the cross-section by 1% on average, and moved the edge and peaks by at most 0.1 eV, though a faint peak can come or go. No larger cell was tried, and no second code has repeated a spectrum.", "lab_check": "Six measured peaks of crystalline β-Ga₂O₃, In₂O₃ and Mg(OH)₂ were compared with our nearest ones. On the scale that we had fixed beforehand, from the highest peaks of ZnO and MgO, r²SCAN's with a whole hole were 1.0 eV off on average, or 30% of the peaks' spacing, which misses our bar of 15%. That matched different peaks of MgO, so after seeing the spectra we set the scale here on ZnO alone. On it the miss is 0.5 eV (15%) with a whole hole in either functional, which is no fresh test. Half a hole does as well on the oxides, but gives no separate first peak in the hydroxide. The heights weren't checked, and we found no measured spectrum of a film like these or of a defect.", "series": "O K edges: oxygen vacancies in amorphous In–Ga–Zn oxide (In:Ga:Zn = 1:3:6)", "cell": {"name": "cell 5, site 100", "atoms_with_no_defect": "In7 Ga21 Zn42 O84", "side_Å": 12.36, "film's_density_g/cm³": 5.44}, "charge": "0", "metals_about_the_vacant_site_in_the_perfect_film": "GaZn3", "atoms_within_4_Å_of_the_defect_or_described_below,_by_their_numbers_in_this_cell,_xyz_in_Å": "the vacant site: 0.00 0.00 0.00; Zn 32: -0.05 -1.52 -0.10; Ga 27: 1.41 0.67 -1.58; O 80: 0.84 2.12 -0.54; Zn 57: 1.18 -0.86 1.90; O 78: 1.83 -1.11 -1.08; Zn 34: -2.14 -0.30 -1.47; O 90: -0.95 -1.80 -1.77; O 95: 2.35 0.78 1.54; Ga 16: 1.52 2.38 1.16; O 136: -1.88 1.93 -1.50; Zn 49: -1.18 1.01 2.81; O 139: 0.47 0.64 -3.13; O 130: -2.20 -0.76 2.27; O 124: -0.89 -3.08 0.83; Ga 18: -0.61 3.20 -1.08; O 84: 0.45 -0.07 3.60; O 116: 0.08 2.79 2.37; O 127: -3.69 -0.13 -0.25; Zn 59: -3.23 1.93 -0.08; O 113: -2.59 2.17 1.77; O 149: 3.26 1.02 -1.73; O 140: 1.62 -2.84 2.00; Ga 21: -1.75 -2.54 2.39", "about_this_form": ["In r²SCAN this form's highest filled level lies over the conduction edge or within 0.3 eV of it, so in a larger cell the band may take its electrons."], "O": "atom 78", "is": "the most changed O within 4 Å", "neighbours_(and_how_many_O_each_metal_has)": "Ga at 1.89 Å (4 O), Zn at 2.00 Å (4 O), In at 2.15 Å (5 O), Zn at 2.16 Å (3 O)", "from_the_defect_Å": 2.4, "in_the_perfect_film": "Zn at 1.96 Å (4 O), Zn at 1.97 Å (4 O), Ga at 2.01 Å (5 O), In at 2.13 Å (5 O)", "moved_from_there_Å": 0.26, "initial-state_shift_in_r²SCAN_eV": 0.52, "of_which_the_change_from_the_perfect_film_eV": 0.36, "absorption_in_the_perfect_film": {"cross-section_in_Mb_at_every_0.5_eV_from_528_eV": {"r²SCAN, whole hole": "0.00 0.00 0.00 0.00 0.00 0.00 0.02 0.07 0.19 0.43 0.72 0.96 1.10 1.06 0.89 0.73 0.62 0.59 0.59 0.61 0.67 0.68 0.64 0.70 0.70 0.61 0.54 0.55 0.61 0.61 0.54 0.44 0.41 0.39 0.36 0.36 0.39 0.41 0.39 0.37 0.35", "r²SCAN, half a hole": "0.00 0.00 0.00 0.00 0.00 0.02 0.05 0.12 0.25 0.45 0.67 0.89 1.10 1.08 0.96 0.84 0.75 0.73 0.70 0.72 0.76 0.74 0.76 0.83 0.85 0.75 0.67 0.70 0.74 0.74 0.65 0.58 0.54 0.47 0.43 0.44 0.48 0.49 0.46 0.43 0.42", "LAK, whole hole": "0.00 0.00 0.00 0.00 0.00 0.00 0.03 0.08 0.21 0.47 0.75 0.97 1.05 1.00 0.84 0.68 0.57 0.56 0.56 0.58 0.65 0.65 0.61 0.66 0.67 0.59 0.52 0.55 0.60 0.58 0.51 0.43 0.40 0.38 0.36 0.36 0.39 0.41 0.39 0.36 0.35"}, "peaks_in_eV_(and_Mb)": {"r²SCAN, whole hole": "534.1 (1.11), 538.2 (0.69), 539.7 (0.71), 542.2 (0.62), 546.5 (0.41)", "r²SCAN, half a hole": "534.2 (1.12), 539.8 (0.86), 542.2 (0.75), 546.3 (0.49)", "LAK, whole hole": "534.0 (1.06), 538.2 (0.66), 539.8 (0.68), 542.1 (0.60), 546.5 (0.41)"}, "edge_eV": {"r²SCAN, whole hole": 532.16, "r²SCAN, half a hole": 531.99, "LAK, whole hole": 532.09}, "mean_energy_eV": {"r²SCAN, whole hole": 538.89, "r²SCAN, half a hole": 539.13, "LAK, whole hole": 538.87}}, "absorption_with_the_defect": {"cross-section_in_Mb_at_every_0.5_eV_from_528_eV": {"r²SCAN, whole hole": "0.00 0.00 0.00 0.00 0.00 0.01 0.07 0.25 0.48 0.63 0.77 0.92 1.07 1.07 0.89 0.82 0.74 0.64 0.61 0.62 0.61 0.59 0.56 0.54 0.50 0.47 0.46 0.47 0.49 0.49 0.46 0.42 0.37 0.34 0.36 0.37 0.38 0.38 0.43 0.47 0.45", "r²SCAN, half a hole": "0.00 0.00 0.00 0.00 0.01 0.06 0.17 0.32 0.51 0.65 0.75 0.95 1.14 1.08 1.05 1.05 0.90 0.83 0.81 0.75 0.72 0.71 0.68 0.63 0.61 0.59 0.56 0.57 0.62 0.61 0.55 0.47 0.42 0.43 0.44 0.42 0.42 0.45 0.51 0.52 0.49", "LAK, whole hole": "0.00 0.00 0.00 0.00 0.00 0.02 0.10 0.30 0.49 0.62 0.78 0.94 1.07 1.01 0.84 0.77 0.67 0.58 0.58 0.59 0.59 0.57 0.53 0.50 0.47 0.45 0.45 0.47 0.48 0.48 0.44 0.40 0.35 0.33 0.36 0.37 0.37 0.38 0.42 0.46 0.44"}, "peaks_in_eV_(and_Mb)": {"r²SCAN, whole hole": "534.2 (1.10), 542.3 (0.50)", "r²SCAN, half a hole": "534.1 (1.15), 535.3 (1.07), 542.2 (0.63)", "LAK, whole hole": "534.1 (1.08), 542.2 (0.48)"}, "edge_eV": {"r²SCAN, whole hole": 531.5, "r²SCAN, half a hole": 531.3, "LAK, whole hole": 531.39}, "mean_energy_eV": {"r²SCAN, whole hole": 538.51, "r²SCAN, half a hole": 538.59, "LAK, whole hole": 538.48}}, "change_from_the_perfect_film_eV": {"edge": {"r²SCAN, whole hole": -0.66, "r²SCAN, half a hole": -0.69, "LAK, whole hole": -0.69}, "mean energy": {"r²SCAN, whole hole": -0.38, "r²SCAN, half a hole": -0.53, "LAK, whole hole": -0.39}}, "run_times": ["r²SCAN ground state, with core levels and field gradients, in VASP, 2 runs (153 to 154 atoms): 313 to 549 s each on 16 vCPUs (AMD EPYC).", "r²SCAN single point with a core hole, and its absorption at that density, in VASP, 2 runs (153 to 154 atoms): 1,479 to 1,541 s each on 16 vCPUs (Intel Xeon).", "r²SCAN single point with half a core hole, and its absorption at that density, in VASP, 2 runs (153 to 154 atoms): 1,169 to 1,736 s each on 16 vCPUs (AMD EPYC, Intel Xeon).", "LAK single point with a core hole, and its absorption at that density, in VASP, 2 runs (153 to 154 atoms): 1,481 to 1,794 s each on 16 vCPUs (Intel Xeon).", "LAK ground state, with core levels and field gradients, in VASP, 2 runs (153 to 154 atoms): 423 to 487 s each on 16 vCPUs (AMD EPYC, Intel Xeon)."]}